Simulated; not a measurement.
{"formula": "Sr2Au2SbAs", "space_group": "P-6m2", "property": "Bader charges", "method": {"name": "r²SCAN+rVV10, with Bader's analysis of the density", "program": "our DFT code", "known_error": "In our tests on over 100 crystals, our DFT code's and VASP's mean charges of an element differed by 0.01 e in the median, and by about 0.3 e at most, in perchlorates, where our DFT code's match a calculation with all the electrons."}, "notes": ["Sites are numbered by element in the order of the structure's list, and are given only where an element's atoms differ by 0.05 e or more.", "A Bader charge is not an oxidation state: in a salt it's usually smaller, and in an alloy it also counts how the atoms share the space.", "Our own script averages the atoms' charges, and gives any maximum of the density on a bond between two like atoms of a non-metal or metalloid to those atoms.", "Electrons between the atoms, as in an electride, count as an atom's unless the density has a maximum there.", "The values leave out spin–orbit coupling."], "structure": {"cell": {"a": 4.594, "c": 8.553}, "sites": [["Sr", "2g", 0, 0, 0.2403], ["Au", "1c", "1/3", "2/3", 0], ["Au", "1f", "2/3", "1/3", 0.5], ["Sb", "1d", "1/3", "2/3", 0.5], ["As", "1e", "2/3", "1/3", 0]], "relaxed_in": "r²SCAN+rVV10", "starting_structure": "a calculated one from the Open Quantum Materials Database"}, "values": {"mean_charges_e": {"Sr": 1.46, "Au": -0.81, "Sb": -0.5, "As": -0.81}, "charges_of_unlike_sites_e": {"Au1": -0.7, "Au2": -0.92}, "mean_basin_volumes_Å3": {"Sr": 19.1, "Au": 28.8, "Sb": 31.9, "As": 28.6}}, "ground_state": {"method": "r²SCAN+rVV10", "program": "our DFT code", "energy_above_hull_meV_per_atom": 18, "magnetic_order": "none"}, "run_times": {"this_property": ["Our DFT code, r²SCAN+rVV10 single point with Bader charges (6 atoms, 726 k-points): 21 s on 4 vCPUs (AMD EPYC)."]}}